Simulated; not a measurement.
{"formula": "Y2Mo4O15", "space_group": "P2_1/c", "property": "relaxed structure and ground state", "method": {"name": "HSEsol", "program": "dft", "in_general": "The crystal is relaxed with density functional theory in a plane-wave PAW code, using HSEsol, a hybrid of PBEsol with a quarter of exact exchange at short range, with spin. DFT starts from a learned potential's guess (PET-MAD or PET-OMat) where that lies near the starting structure, and from the starting structure too where the guess goes far. A few collinear magnetic orders are tried wherever a moment survives, and the relaxation keeps the starting symmetry unless such an order lowers it. All this is at 0 K, for perfectly ordered crystals, without zero-point energy, spin–orbit coupling, a Hubbard U or long-range dispersion forces. Here r²SCAN relaxes each crystal first and searches its magnetic orders. HSEsol then relaxes it again on a coarser k-mesh, and its energy is corrected to the usual mesh by the change that r²SCAN shows between the two. In HSE06, where we tested it, that leaves an error of about 2 meV per atom in an insulator, and up to 20 in a metal. Where both functionals give a crystal no moments and a gap of over 0.15 eV, and r²SCAN shows that the coarser mesh displaces its structure, that is corrected in the same way.", "caveats": ["HSEsol keeps HSE06's screening length, which HSE06's authors chose partly by its agreement with 13 solids' measured band gaps, and this crystal may have been among them."]}, "structure": {"cell": {"a": 6.74, "b": 9.53, "c": 10.547, "beta": 105.23}, "sites": [["Y", "4e", 0.291, 0.0234, 0.7254], ["Mo", "4e", 0.1171, 0.0957, 0.1551], ["Mo", "4e", 0.4184, 0.7437, 0.989], ["O", "2a", 0, 0, 0], ["O", "4e", 0.05, 0.0278, 0.2901], ["O", "4e", 0.1123, 0.2236, 0.6486], ["O", "4e", 0.253, 0.6355, 0.3843], ["O", "4e", 0.2829, 0.6514, 0.0815], ["O", "4e", 0.3744, 0.0552, 0.1815], ["O", "4e", 0.383, 0.1668, 0.9017], ["O", "4e", 0.4781, 0.1285, 0.6036]], "relaxed_in": "HSEsol", "starting_structure": "a measured one from the Crystallography Open Database", "before_relaxation": {"space_group": "P2_1/c", "cell": {"a": 6.819, "b": 9.591, "c": 10.53, "beta": 105.59}, "sites": [["Y", "4e", 0.2874, 0.023, 0.7232], ["Mo", "4e", 0.1211, 0.0951, 0.1561], ["Mo", "4e", 0.4183, 0.7432, 0.9887], ["O", "2a", 0, 0, 0], ["O", "4e", 0.0547, 0.028, 0.2933], ["O", "4e", 0.1112, 0.2242, 0.6464], ["O", "4e", 0.2545, 0.6345, 0.3824], ["O", "4e", 0.2776, 0.6528, 0.0796], ["O", "4e", 0.3781, 0.0569, 0.1832], ["O", "4e", 0.3824, 0.1682, 0.8995], ["O", "4e", 0.4782, 0.127, 0.6028]]}}, "values": {"volume_Å3_per_atom": 15.56, "density_g_per_cm3": 4.07, "formation_energy_eV_per_atom": -2.47, "band_gap_eV": 4.92, "least_direct_gap_eV": 5.01, "magnetic_order": "none"}, "measured": ["Measured at an unlisted temperature: a = 6.819 Å, b = 9.591 Å, c = 10.530 Å and β = 105.59° (Laufer et al., New Journal of Chemistry, 2013; COD 7054112). The relaxed volume is 1.5% smaller. In the measured cell, the relaxed fractional coordinates put every atom within 0.04 Å of its measured place."], "notes_on_the_results": {"notes": ["Relaxed Y₂Mo₄O₁₅: space group P2_1/c, 42 atoms in the primitive cell, 15.56 Å³ per atom, 4.07 g/cm³", "Neighbours: Y has 7 O at 2.24 to 2.33 Å. Mo1 has 5 O (4 at 1.72 to 1.86 and 1 at 2.45 Å). Mo2 has 4 O (1 at 1.73, 2 at 1.74 and 1 at 1.77 Å) [MoO₄ tetrahedron]. O1 has 2 Mo at 1.86 Å (180° apart). O2, O3, O5, O6, O7 and O8 have 1 Mo at 1.72 to 1.74 Å and 1 Y at 2.24 to 2.33 Å. O4 has 2 Mo at 1.77 and 2.45 Å and 1 Y at 2.32 Å. The shortest Y–Mo distance is 3.50 Å and Mo–Mo 3.72 Å.", "Formation energy: −2.470 eV per atom, from hcp Y (space group P6_3/mmc, ferromagnetic in the lowest state that our search found in HSEsol, unlike the real metal), bcc Mo (space group Im-3m) and O₂ molecules.", "Magnetism: no moments.", "r²SCAN had relaxed the crystal to 15.93 Å³ per atom.", "Band gap (HSEsol): 4.92 eV, indirect, from the zone-boundary point k = (0.5, 0, 0) to Γ. The least direct gap is 5.01 eV, at the zone-boundary point k = (0.5, 0, 0). On this structure r²SCAN's gap is 3.90 eV, and its least direct gap is 3.99 eV. Here k is in the reciprocal axes of the conventional cell."]}, "run_times": {"this_calculation": ["The learned potential PET-MAD, first guess at the structure, which DFT may not use (42 atoms): 17 s on 4 vCPUs (AMD EPYC).", "r²SCAN single point, 3 runs (42 atoms): from 16 s (6 k-points) to 1.8 min (60 k-points) on 4 vCPUs, summing to 2.9 min.", "r²SCAN single point (42 atoms, 60 k-points): 31 s on 16 vCPUs (Intel Xeon).", "r²SCAN relaxation (42 atoms, 20 k-points, 5 steps): 42 s on 4 vCPUs (Intel Xeon 6975P-C).", "HSEsol relaxation (42 atoms, 6 k-points, 7 steps): 9.2 min on 16 vCPUs (AMD EPYC).", "r²SCAN single point with band energies, 3 runs (42 atoms, 20 k-points): from 27 s (bands at 10 k-points) to 74 s (bands at 69 k-points) on 16 vCPUs (Intel Xeon), summing to 2.5 min.", "HSEsol single point with band energies (42 atoms, 12 k-points, bands at 2 k-points): 2.4 min on 32 vCPUs (Intel Xeon).", "Together these used 4.8 vCPU-hours."]}}